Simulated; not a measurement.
{"formula": "Cu2CoSnS4", "space_group": "I-42m", "property": "relaxed structure and ground state", "method": {"name": "RPBE", "program": "dft", "in_general": "The crystal is relaxed with density functional theory in a plane-wave PAW code, using RPBE, a GGA functional, with spin. DFT starts from a learned potential's guess (PET-MAD or PET-OMat) where that lies near the starting structure, and from the starting structure too where the guess goes far. A few collinear magnetic orders are tried wherever a moment survives, and the relaxation keeps the starting symmetry unless such an order lowers it. All this is at 0 K, for perfectly ordered crystals, without zero-point energy, spin–orbit coupling, a Hubbard U or long-range dispersion forces."}, "caution": "Some of these results are doubtful; see the notes after them.", "values": {"volume_Å3_per_atom": 20.51, "density_g_per_cm3": 4.38, "formation_energy_eV_per_atom": -0.279, "band_gap_eV": 0.24, "least_direct_gap_eV": 0.25, "magnetic_order": "antiferromagnetic", "net_spin_moment_μB_per_formula_unit": 0.0, "largest_atomic_spin_moment_μB": 2.07}, "structure": {"cell": {"a": 5.487, "c": 10.901}, "sites": [["Cu", "4d", 0, 0.5, 0.25], ["Co", "2a", 0, 0, 0], ["Sn", "2b", 0, 0, 0.5], ["S", "8i", 0.2335, 0.2335, 0.1308]], "relaxed_in": "RPBE", "starting_structure": "a measured one from the Crystallography Open Database", "before_relaxation": {"space_group": "I-42m", "cell": {"a": 5.396, "c": 10.789}, "sites": [["Cu", "4d", 0, 0.5, 0.25], ["Co", "2a", 0, 0, 0], ["Sn", "2b", 0, 0, 0.5], ["S", "8i", 0.2421, 0.2421, 0.1332]]}}, "measured": ["Measured at an unlisted temperature: a = 5.396 Å and c = 10.789 Å (Gulay et al., Journal of Alloys and Compounds 377, 306, 2004; COD 1533607). The relaxed volume is 4.5% larger. In the measured cell, the relaxed fractional coordinates put every atom within 0.08 Å of its measured place."], "notes_on_the_results": {"notes": ["Relaxed Cu₂CoSnS₄: space group I-42m, 8 atoms in the primitive cell, 20.51 Å³ per atom, 4.38 g/cm³", "Neighbours: Cu has 4 S at 2.34 Å [CuS₄ tetrahedron]. Co has 4 S at 2.31 Å [CoS₄ tetrahedron, angles 104 to 112°]. Sn has 4 S at 2.51 Å [SnS₄ tetrahedron]. S has 1 Co at 2.31 Å, 2 Cu at 2.34 Å and 1 Sn at 2.51 Å. The shortest Cu–Co distance is 3.87 Å, Cu–Sn 3.87 Å, Cu–Cu 3.88 Å and Co–Sn 3.88 Å.", "Formation energy: −0.279 eV per atom, from fcc Cu (space group Fm-3m), ferromagnetic hcp Co (space group P6_3/mmc), grey Sn (space group Fd-3m) and orthorhombic S₈ (space group Fddd).", "Magnetism: antiferromagnetic, with no net moment. Spins are opposed in half of the Co–Co pairs at 5.49 Å and in half at 6.69 Å. The spins form alternating (101) layers, 4.9 Å apart. The moments within atomic spheres, whose radii are about 0.4 of each atom's shortest bond and so grow with it, are Cu ±0.04, Co ±2.07, S ±0.05 μB.", "This is the lowest state found from five collinear starts. On the structure relaxed from parallel spins, rougher runs with fewer k-points give the states these energies in meV per Co, by the share of Co–Co pairs that are opposed: this order (half at 5.49 Å and half at 6.69 Å), −43; none at 5.49 Å and all at 6.69 Å, −36; all at 5.49 Å and half at 6.69 Å, −26; parallel, 0. With the full k-points, and relaxed only where that promised a gain, this state lies 43 meV per Co below parallel spins. This order promised next to none, so its structure is the one to which the parallel start relaxed. The list leaves out the state without moments, which lies at +746.", "By our own fit to the orders' energies, the couplings compete. So a non-collinear order, which this search leaves out, is likely to be lower.", "Band gap (RPBE): 0.24 eV, indirect. The least direct gap is 0.25 eV. That is in the zone of the magnetic cell, which is twice as large as the crystal's primitive cell and folds its bands."]}, "run_times": {"this_calculation": ["RPBE single point, 8 runs: from 5 s (8 atoms, 75 k-points, spin-polarised) to 50 s (16 atoms, 100 k-points, spin-polarised, light settings) on 4 vCPUs, summing to 2.8 min.", "RPBE single point, 3 runs (16 atoms, spin-polarised): from 19 s to 28 s (both of those: 300 k-points) on 16 vCPUs, summing to 68 s.", "RPBE relaxation (8 atoms, 245 k-points, spin-polarised, 6 steps): 52 s on 4 vCPUs (Intel Xeon).", "RPBE single point with band energies, 2 runs (16 atoms, 300 k-points, spin-polarised): 39 s (bands at 141 k-points) and 51 s (bands at 43 k-points) on 16 vCPUs (AMD EPYC).", "Together these used 57 vCPU-minutes."]}}